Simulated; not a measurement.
{"material": "amorphous Ta₅₂Ba₁₉Ti₁₇Ge₁₂ oxide", "nominal_atomic_percent": {"Ba": 6.19, "Ge": 3.91, "O": 67.43, "Ta": 16.94, "Ti": 5.54}, "how_its_cells_were_made": "The learned potential PET-MAD-S 1.6 cooled 6 melts of about 100 atoms (starting temperature 4000 to 4400 K) at 87 to 97 K/ps, with its pressure corrected to DFT's, to 45% of their starting temperature, and then to 300 K in a few ps. VASP, in r²SCAN+rVV10 without spin, then relaxed each glass's atoms and volume at 0 K. Springs kept the hot anions from pairing. So fast a quench leaves more disorder than a real glass has, and the composition may really crystallise or unmix.", "cells": 6, "density": {"method": "The volume that VASP's r²SCAN+rVV10 gave after the learned potential's quench.", "known_error": "It was 4% from the measured density (root mean square) in 45 oxide glasses and dense films.", "g_per_cm3": 6.34}, "thermal_conductivity": {"method": "Calculated by the harmonic theory of Allen and Feldman, in r²SCAN+rVV10 without spin, by our plane-wave PAW DFT code. That relaxed each cell's atoms again at its volume, to 0.003 eV/Å, and found its force constants by perturbation theory, at 500 eV and Γ. They were interpolated to 4×4×4 wavevectors, with the long-ranged forces of the Born charges. A mode's diffusivity sums its couplings to the others by the heat flux, and we gave that sum's delta function a Gaussian's standard deviation of 0.97 to 1.1 meV, which is four spacings of the lower half of the modes. The modes have Bose–Einstein statistics, and the structure is frozen at every temperature. Anharmonicity, the long free paths of sound waves, any electrons' heat and a film's interfaces are left out.", "known_error": "It usually reads low, and it failed its check on films. For about 55 bulk oxide glasses at room temperature, it gave a median 0.8 of the measured value, and 0.65 to 1.1 for eight in ten. About a quarter of those were measured as diffusivities, which we multiplied by our own heat capacities. For 19 oxide and nitride films the median was 0.8 too, but that range was 0.5 to 1.6, and it predicted the changes between one laboratory's films no better than assuming none. In–Zn and In–Ga–Zn oxides read 0.45 to 0.75, and no oxide of Hf or Zr could be checked. Other temperatures are nearly unchecked, and the cold values can be much lower still, as Si₃N₄'s was at 100 K.", "numerical_tests": "In tests on three to fourteen oxide cells each, other k-points, a higher cutoff or HSE06 moved the value at 300 K by under 2%. Twice the atoms moved Al₂O₃'s by 2%, and SiO₂'s by −1 ± 8%. VASP's force constants, with our own sum, agreed within 3% in two cells.", "cautions": ["Some of these results are doubtful; see the notes after them."], "at_300_k_w_per_m_k": 0.602, "its_standard_error_over_the_cells": 0.02, "by_cell_at_300_k_w_per_m_k": {"1": 0.644, "2": 0.604, "3": 0.645, "4": 0.534, "5": 0.584, "6": 0.6}, "thermal_diffusivity_at_300_k_mm2_per_s": 0.282, "by_temperature_w_per_m_k": {"100 K": 0.324, "150 K": 0.429, "200 K": 0.505, "250 K": 0.561, "300 K": 0.602, "400 K": 0.656, "500 K": 0.688, "600 K": 0.707}, "notes_on_the_results": {"cautions": ["In cell 1, some interpolated modes away from Γ are imaginary, and are left out."]}}, "minimum_thermal_conductivity": {"method": "Cahill and Pohl's formula, for comparison, with the speeds of sound from Voigt's averages of VASP's r²SCAN+rVV10 elastic constants. For those a learned potential proposed how the ions follow a strain.", "known_error": "For about 75 oxides and nitrides, the value at 300 K was a median 1.0 times the measured one, and 0.7 to 1.6 for eight in ten. Such cells' Young's moduli average about a fifth under the measured ones, so the speeds are probably a tenth low.", "longitudinal_and_transverse_speeds_km_per_s": [3.95, 2.13], "at_300_k_w_per_m_k": 0.72, "at_high_temperature_w_per_m_k": 0.77}, "thermodynamics": {"method": "Our harmonic sums over the same r²SCAN+rVV10 modes of our DFT code, at constant volume.", "known_error": "They weren't checked against measurements. They leave out anharmonicity, expansion, the glass transition and the configurational entropy.", "heat_capacity_j_per_g_k": {"100 K": 0.153, "150 K": 0.219, "200 K": 0.269, "250 K": 0.307, "300 K": 0.336, "400 K": 0.375, "500 K": 0.398, "600 K": 0.412}, "vibrational_entropy_at_300_k_j_per_k_and_mole_of_atoms": 21.4, "zero_point_energy_mev_per_atom": 69.5}, "vibrations": {"method": "Our sums over the same harmonic r²SCAN+rVV10 modes and Allen–Feldman diffusivities of our DFT code, with the cells pooled. A participation ratio is 1 where all atoms share a mode's energy equally.", "known_error": "They weren't checked against measurements. In four cells of various glasses, VASP's wavenumbers agreed within about 5 cm⁻¹ (root mean square). So small a cell describes the lowest band poorly, and overstates a localised mode's participation ratio.", "columns": ["per cent of the modes", "their mean diffusivity in mm²/s", "per cent of the conductivity at 300 K", "their mean participation ratio at Γ", "per cent of the infrared intensity at Γ, by the Born charges of every cell"], "by_wavenumber_per_cm": {"0 to 50": [3.5, 0.572, 9.4, 0.14, 0.2], "50 to 100": [9.9, 0.382, 17.6, 0.22, 0.9], "100 to 150": [9.2, 0.303, 12.9, 0.31, 1.8], "150 to 200": [8.6, 0.263, 10.2, 0.39, 2.7], "200 to 250": [8.3, 0.269, 9.6, 0.39, 5.2], "250 to 300": [7.8, 0.278, 8.9, 0.38, 7.0], "300 to 350": [6.7, 0.262, 6.9, 0.35, 7.3], "350 to 400": [6.2, 0.237, 5.4, 0.31, 7.1], "400 to 450": [6.1, 0.198, 4.1, 0.27, 5.4], "450 to 500": [5.2, 0.181, 3.0, 0.23, 7.6], "500 to 550": [4.4, 0.182, 2.3, 0.18, 7.2], "550 to 600": [3.0, 0.188, 1.5, 0.16, 8.8], "600 to 650": [3.5, 0.216, 1.8, 0.16, 9.8], "650 to 700": [3.5, 0.24, 1.8, 0.19, 8.7], "700 to 750": [2.9, 0.248, 1.4, 0.18, 8.2], "750 to 800": [2.5, 0.281, 1.2, 0.17, 5.1], "800 to 850": [2.4, 0.277, 1.0, 0.19, 2.9], "850 to 900": [2.8, 0.208, 0.7, 0.17, 1.9], "900 to 950": [2.6, 0.117, 0.3, 0.1, 1.8], "950 to 1000": [0.9, 0.053, 0.1, 0.06, 0.4]}}, "dielectric_response": {"method": "Perturbation theory in r²SCAN+rVV10 by our DFT code, on a shifted 2×2×2 mesh, with the ions' part from the harmonic modes at Γ. One soft mode can dominate that part in a cell, so these are medians over every cell.", "known_error": "These weren't themselves checked against measurements. In 356 oxide cells both constants were a median 2% above those of a method in VASP, whose static constant erred by about 25% against measured oxides. That one was 1.6 to 1.8 times too high for five of nine films with much La or Zr, and only 0.4 to 0.6 of the four highest measured constants, those of Nb₂O₅, SrTa₂O₆, LaLuO₃ and a bismuth borate.", "electronic_dielectric_constant": 3.98, "static_dielectric_constant": 16.9, "mean_born_charges_e": {"Ba": 2.89, "Ge": 3.81, "O": -2.33, "Ta": 5.82, "Ti": 4.91}}, "run_times": ["r²SCAN+rVV10 relaxation, perturbation theory with a field and Allen–Feldman sums in our DFT code, 6 runs (98 to 104 atoms): 514 to 778 s each on 16 vCPUs (AMD EPYC)."]}